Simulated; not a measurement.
{"formula": "MnPt8", "space_group": "I4/mmm", "property": "relaxed structure and formation energy", "method": {"name": "r²SCAN", "program": "our DFT code", "known_error": "On magnetic metals in our tests, it missed measured formation enthalpies by 0.08 eV per atom and volumes by 2% on average. Its competing phases and elements may have used one too. Put on one zero, their energies agreed within 0.13 meV per atom in nine of ten, but about one magnetic run in fifty ended in another state."}, "notes": ["A learned potential took the relaxation's first steps, and DFT finished it. No distortion of lower symmetry was looked for, except any that an order of spins or orbitals brings, so the crystal may be unstable against one.", "The values with spin–orbit coupling rest on a further run, with no atom moved and the spins started along c. All the others leave it out. In our tests on six compounds, our DFT code and VASP differed by 0.01 eV per atom on average in the coupling's effect on the formation energy.", "The hull is built from a list of measured and predicted phases of these elements, in the same method. Most of those were relaxed by a learned potential and then loosely by DFT, which in a few left the potential's cell as it was.", "In our tests the cohesive energies of 22 transition metals missed by 0.4 eV per atom on average, and a compound carries its elements' errors in proportion.", "The states at the Fermi level are averaged over about 0.1 eV.", "A label such as Pt1 counts that element's sites, in the structure's order.", "The formation energy is relative to antiferromagnetic δ-Mn (lower in r²SCAN than its usual form) and fcc Pt.", "Our list of phases has no other structure of this formula, so none was compared.", "r²SCAN can give a metal moments that are too large, or that the real one lacks, and can choose the wrong order."], "values": {"formation_energy_eV_per_atom": -0.245, "energy_above_hull_meV_per_atom": 0, "cohesive_energy_eV_per_atom": 5.65, "band_gap_eV": 0.0, "states_at_fermi_level_per_eV_per_atom": 0.87, "unenhanced_sommerfeld_coefficient_mJ_per_K2_per_mol_of_atoms": 2.05, "density_g_per_cm3": 19.69, "volume_Å3_per_atom": 15.14, "magnetic_order": "ferromagnetic", "kind_of_order_is_decided_in_this_method": true, "net_moment_μB_per_formula_unit": 5.56, "formation_energy_with_spin_orbit_eV_per_atom": -0.234, "band_gap_with_spin_orbit_eV": 0.0, "states_at_fermi_level_with_spin_orbit_per_eV_per_atom": 1.02, "dimensions_of_bonding": 3, "is_polar": false, "nearest_neighbours_Å": {"Pt–Pt": 2.73, "Mn–Pt": 2.75}, "neighbours": {"Mn": "12 Pt at 2.75 Å [cuboctahedron]", "Pt1": "10 Pt at 2.73 to 2.83 Å and 2 Mn at 2.75 Å [cuboctahedron]", "Pt2": "1 Mn at 2.75 Å and 11 Pt at 2.76 to 2.84 Å [cuboctahedron]"}, "shortest_distances_of_other_pairs_Å": {"Mn–Mn": 3.92}, "lowest_mixture_of_other_formulas": [{"formula": "MnPt7", "space_group": "Fm-3m", "share_of_atoms": 0.889, "formation_energy_eV_per_atom": -0.272, "structure_is_from": "OQMD"}, {"formula": "Pt", "share_of_atoms": 0.111}], "energy_above_that_mixture_meV_per_atom": -3}, "structure": {"cell": {"a": 8.333, "c": 3.925}, "sites": [["Mn", "2a", 0, 0, 0], ["Pt", "8h", 0.3365, 0.3365, 0], ["Pt", "8i", 0.3299, 0, 0]], "relaxed_in": "r²SCAN", "before_relaxation": {"source": "a calculated one, made by putting other elements into a structure from the Materials Project or the Crystallography Open Database and relaxing it with the learned potential PET-OMat", "space_group": "I4/mmm", "cell": {"a": 8.389, "c": 3.932}, "sites": [["Mn", "2a", 0, 0, 0], ["Pt", "8h", 0.3368, 0.3368, 0], ["Pt", "8i", 0.3296, 0, 0]]}}, "notes_on_the_results": {"notes": ["The relaxed crystal is itself among the listed phases, one built by analogy with a form of VPt₈."]}, "run_times": {"relaxation_and_ground_state": ["The learned potential PET-OMat, first guess at the structure, which DFT may not use (9 atoms): 10 s on 4 vCPUs (AMD EPYC).", "Our DFT code, r²SCAN single point, 4 runs (9 atoms, spin-polarised): from 10 s (81 k-points) to 33 s (648 k-points) on 4 vCPUs (AMD EPYC), summing to 76 s.", "Our DFT code, r²SCAN single point, 7 runs (spin-polarised): from 8 s (18 atoms, 160 k-points, light settings) to 3.0 min (36 atoms, 320 k-points) on 16 vCPUs (AMD EPYC), summing to 5.1 min.", "Our DFT code, r²SCAN relaxation, 3 runs (spin-polarised, 4 steps): from 13 s (9 atoms, 320 k-points) to 2.9 min (36 atoms, 320 k-points) on 16 vCPUs (AMD EPYC), summing to 3.8 min.", "Our DFT code, r²SCAN single point (18 atoms, 324 k-points, spin-polarised): 3.7 min on 16 vCPUs (AMD EPYC).", "Our DFT code, r²SCAN relaxation (18 atoms, 324 k-points, spin-polarised, 5 steps): 5.9 min on 32 vCPUs (AMD EPYC).", "Our DFT code, r²SCAN single point with band energies (9 atoms, 1,280 k-points, bands at 159 k-points, spin-polarised): 24 s on 16 vCPUs (AMD EPYC).", "Our DFT code, r²SCAN single point with density of states (9 atoms, 192 k-points, 1,536-point k-mesh for the density of states, spin-polarised): 12 s on 16 vCPUs (AMD EPYC).", "Our DFT code, r²SCAN+SOC single point with density of states (9 atoms, 192 k-points, 1,536-point k-mesh for the density of states): 1.9 min on 16 vCPUs (AMD EPYC).", "Together these used 7.3 vCPU-hours."]}}